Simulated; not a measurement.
{"series": "on bare Rh(111): M(CO)₆ dissociates at its bond to CO", "what_changes": "the central atom M", "about": "These values are gathered from the members' own records, and the series may have further members that aren't given here. A pair of members is compared in the methods that have both. The methods disagree on it if two put it in opposite orders, each by more than any stated margin, and it's otherwise too close to tell if one is within that margin. Signs are counted likewise. A percentage is null where the mean size is within the margin. Agreement between methods doesn't show that they're right.", "quantities": [{"quantity": "the adsorption energy, in eV", "methods_and_checks": ["Plane-wave PAW DFT on slabs in the DFT code, with no zero-point terms. A learned potential proposed the structures, r²SCAN+rVV10 converged them, and any other method is a single point on those. This sort of step missed our check against measurements. Against 10 barriers from the gas to the dissociation of H₂, CH₄ and NH₃ on elemental metals, derived from experiments, r²SCAN+rVV10 was off by 0.34 eV on average (55% of their mean size), and too low in 9. Of 24 differences over 0.3 eV between those cases, r²SCAN+rVV10 had the right sign in 24, and was off by 0.26 eV (35%) on average. Most of the references are for a rigid face, where ours relaxes. That of H₂ on Ru is on the way in from the gas, where ours is a later saddle. No precursor was checked. RPBE has no dispersion term, so can put a state that dispersion binds, as it does a large adsorbed molecule, far too high. The methods' agreement is therefore also counted without it."], "members": [{"member": "Mo", "note": "Its own record lists a doubt.", "r²SCAN+rVV10": -3.62, "rev-vdW-DF2": -2.93, "RPBE": -0.87}, {"member": "W", "note": "Its own record lists a doubt.", "r²SCAN+rVV10": -3.34, "rev-vdW-DF2": -2.65, "RPBE": -0.17}], "agreement": {"margin": 0.03, "all methods but RPBE": {"on_each_member's_sign": {"agree": 2, "disagree": 0}, "on_each_pair's_order": {"agree": 1, "disagree": 0}}, "all methods": {"on_each_member's_sign": {"agree": 2, "disagree": 0}, "on_each_pair's_order": {"agree": 1, "disagree": 0}}, "rev-vdW-DF2 against r²SCAN+rVV10": {"on_each_member's_sign": {"agree": 2, "disagree": 0}, "on_each_pair's_order": {"agree": 1, "disagree": 0}, "mean_difference": 0.69, "mean_absolute_difference_as_percent_of_the_mean_size": 19.8, "mean_absolute_difference_in_changes_between_members_as_percent_of_their_mean_size": 0.0}, "RPBE against r²SCAN+rVV10": {"on_each_member's_sign": {"agree": 2, "disagree": 0}, "on_each_pair's_order": {"agree": 1, "disagree": 0}, "mean_difference": 2.96, "mean_absolute_difference_as_percent_of_the_mean_size": 85.1, "mean_absolute_difference_in_changes_between_members_as_percent_of_their_mean_size": 150.0}}}, {"quantity": "the reaction energy, in eV", "methods_and_checks": ["Plane-wave PAW DFT on slabs in the DFT code, with no zero-point terms. A learned potential proposed the structures, r²SCAN+rVV10 converged them, and any other method is a single point on those. This sort of step missed our check against measurements. Against 10 barriers from the gas to the dissociation of H₂, CH₄ and NH₃ on elemental metals, derived from experiments, r²SCAN+rVV10 was off by 0.34 eV on average (55% of their mean size), and too low in 9. Of 24 differences over 0.3 eV between those cases, r²SCAN+rVV10 had the right sign in 24, and was off by 0.26 eV (35%) on average. Most of the references are for a rigid face, where ours relaxes. That of H₂ on Ru is on the way in from the gas, where ours is a later saddle. No precursor was checked. RPBE has no dispersion term, so can put a state that dispersion binds, as it does a large adsorbed molecule, far too high. The methods' agreement is therefore also counted without it."], "members": [{"member": "Mo", "note": "Its own record lists a doubt.", "r²SCAN+rVV10": -4.33, "rev-vdW-DF2": -3.68, "RPBE": -1.42}, {"member": "W", "note": "Its own record lists a doubt.", "r²SCAN+rVV10": -4.29, "rev-vdW-DF2": -3.66, "RPBE": -1.29}], "agreement": {"margin": 0.03, "all methods but RPBE": {"on_each_member's_sign": {"agree": 2, "disagree": 0}, "on_each_pair's_order": {"agree": 0, "disagree": 0, "too_close_to_tell": 1}}, "all methods": {"on_each_member's_sign": {"agree": 2, "disagree": 0}, "on_each_pair's_order": {"agree": 0, "disagree": 0, "too_close_to_tell": 1}}, "rev-vdW-DF2 against r²SCAN+rVV10": {"on_each_member's_sign": {"agree": 2, "disagree": 0}, "on_each_pair's_order": {"agree": 0, "disagree": 0, "too_close_to_tell": 1}, "mean_difference": 0.64, "mean_absolute_difference_as_percent_of_the_mean_size": 14.8, "mean_absolute_difference_in_changes_between_members_as_percent_of_their_mean_size": 50.0}, "RPBE against r²SCAN+rVV10": {"on_each_member's_sign": {"agree": 2, "disagree": 0}, "on_each_pair's_order": {"agree": 1, "disagree": 0}, "mean_difference": 2.96, "mean_absolute_difference_as_percent_of_the_mean_size": 68.6, "mean_absolute_difference_in_changes_between_members_as_percent_of_their_mean_size": 225.0}}}]}